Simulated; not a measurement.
{"fragment": "Ti(CH3)Cl3", "formula": "TiCH3Cl3", "covered_by": "Al*, 24 in the cell, or 17.5 a nm²", "face": "γ-TiAl(110)", "about": "Part of a network of reactions for the thermal atomic layer deposition of TiAl on itself. The slab was cut from the crystal at rev-vdW-DF2's lattice (a = 2.808, c = 4.064 Å), and is 8.4 Å thick, with its lowest 57% of atoms held and Al outermost. Its indices are those of the usual four-atom cell, whose a is √2 times that one. In rev-vdW-DF2 it had the lowest surface energy, by only 1 to 3%, of 8 endings of 5 low-index faces that aren't polar, each in its smallest cell, at chemical potentials midway between those of the film's equilibria with its two neighbouring solids. In rev-vdW-DF2's tests of this slab with Cl, CO and an adatom, a finer k-mesh than the energies' moved an energy of adsorption by up to 0.02 eV (1.3%), a wider cell (where the site was the same) by 0.02 eV (1.4%), and more held layers by 0.09 eV (6.0%), where the percentages are of those energies' mean size. The film is taken to be this form of the crystal, though it may grow in another, or be amorphous. The clean slab has no moment in rev-vdW-DF2, but r²SCAN+rVV10 has a magnetic state that is 5 meV an atom lower, which isn't used.", "method": "Plane-wave PAW DFT in our DFT code. rev-vdW-DF2 made the structures and vibrations, from starts that learned potentials proposed, and r²SCAN+rVV10, optB88-vdW and RPBE are single points on those structures. optB88-vdW is close kin to rev-vdW-DF2, so their agreement shows little. RPBE has no dispersion, so it binds large fragments too weakly, to the slab and to each other. A star marks what is adsorbed. Energies are electronic, with no zero-point energy unless they say so. PET-MAD ran with D3 dispersion. The slab is Al48Ti36, with its lowest 48 atoms held, in a cell of 1.37 nm² by 30 Å, with a dipole correction. Its k-mesh is 2×2 shifted for structures and 3×3 for energies, which are extrapolated from a Gaussian smearing of 0.2 eV. Each energy had a search for lower electronic states. rev-vdW-DF2's also tested for a magnet, and the other methods have spin only where it found one. In a bond or a structure the slab's atoms are marked (s) and the layer's (l), and z is from the slab's highest atom under the layer alone. Atoms count as bonded within 1.22 times the sum of their covalent radii plus 0.1 Å, and hollows of different stacking aren't told apart. Wavenumbers are with the slab held still, so by the reduced mass the stretch of a bond to one of its atoms is too low, by up to about half where that atom is much the lighter. The layer is held still too, so the stretch of a heavy atom's bond to one of its light atoms can be several times too low. The layer serves as the surface. Its atoms stay near their places in the lowest arrangement found in which all touch the slab, and none of the slab's moves by over about 1.8 Å. Each energy is taken against that layer alone. Whatever the equation names is added to the whole layer. Whether such a layer would form, or last at a process's temperature, isn't tested here.", "the_layer_alone_in_rev-vdW-DF2": {"copies_by_their_bonds": {"Al to 4 Al and 1 Ti": 12, "Al to 1 Al": 12}, "contacts_of_bonding_length_between_copies": {"Al–Al": 72}}, "known_errors": ["Against 9 binding energies of H, O and small molecules on Ru, Rh and Ir, derived from measurements, the mean absolute error was 0.33 eV (29% of the mean size) in rev-vdW-DF2, 0.49 (43%) in r²SCAN+rVV10, 0.33 (29%) in optB88-vdW and 0.29 (25%) in RPBE. In rev-vdW-DF2, all of them were too strong. RPBE's error is mostly that of NH₃ and two alkanes, which it binds too weakly or not at all. In rev-vdW-DF2, 7 differences between them of over 0.2 eV (0.61 on average) were 25% off, and 100% had the right sign. So rev-vdW-DF2 missed our pass mark (0.2 eV and 25%, with differences under 50% off and 85% right in sign). Trends between faces are barely tested. No measured case had a halogen, a precursor or a large ligand, or was on Mo or a compound.", "In all 26 whole reactions that were checked against tabulated enthalpies (of metal halides, carbonyls and RuO₄), all four methods put the way from the gaseous precursor to the film too far uphill, by a mean 1.6 to 1.9 eV a molecule (47% to 57% of the mean size). Their spread doesn't show this error, and how it's shared among the steps is unknown.", "That check is of clean faces. Among spectators only two values were checked, water's binding among O on Ru and CO's barrier to burning among O on Rh (with 0.44 of a layer, against the measured 0.5), and the mean absolute error was 0.18 eV (20% of the mean size) in rev-vdW-DF2, 0.33 (37%) in r²SCAN+rVV10, 0.18 (21%) in optB88-vdW and 0.27 (30%) in RPBE. These are too few for a pass.", "A lower arrangement may exist. A fragment that is no step's reactant has seldom had such a start.", "Of 161 random states and tops on covered faces, a search twice as long from another seed found one lower by over 0.1 eV for 29 (18%), by 1.12 eV at most, and only a higher one for 25. It found one for 1 of the 2 that had none.", "In 14 random cases with no spin in the narrower cells, VASP's r²SCAN+rVV10 gave the saddles' heights over their two ends within 0.008 eV of this program's on average (1.0% of their mean size), and 0.04 eV at worst."], "search": "The learned potential PET-MAD relaxed 112 starts, and then 96 changes to the lowest. The starts brought the free molecule down onto the layer, so a lower form may lie behind a barrier. Another learned potential relaxed the lowest again, with more starts. DFT relaxed 5 of the proposed structures.", "reaction": "Ti(CH3)Cl3(g) → Ti(CH3)Cl3*", "its_energy_eV": {"covered": {"rev-vdW-DF2": -0.46, "r²SCAN+rVV10": -0.4, "optB88-vdW": -0.57, "RPBE": 0.23, "range": "0.80 eV, 193% of their mean size (0.17 eV without RPBE)", "signs": "differ, but only by RPBE's"}, "clean": {"rev-vdW-DF2": -2.36, "r²SCAN+rVV10": -2.51, "optB88-vdW": -2.39, "RPBE": -1.13}}, "rise_from_the_clean_face_eV": {"rev-vdW-DF2": 1.9, "r²SCAN+rVV10": 2.11, "optB88-vdW": 1.82, "RPBE": 1.36, "range": "0.75 eV, 42% of their mean size (0.29 eV without RPBE)", "signs": "agree"}, "in_rev-vdW-DF2": {"bonded": "no bond to the slab", "bonded_on_the_clean_face": "Ti to 4 Al and 1 Ti; C to 1 Al; Cl to 1 Al (×3)", "bonds_to_the_slab_Å": "none, and the nearest contact is 3.52 Å", "own_bonds_Å": {"Ti1–C2": 2.05, "C2–H3": 1.1, "C2–H4": 1.1, "C2–H5": 1.1, "Ti1–Cl6": 2.22, "Ti1–Cl7": 2.22, "Ti1–Cl8": 2.21}, "bader_charge_e": -0.26, "bader_charges_e": {"Ti1": 1.84, "C2": -0.43, "H3": 0.03, "H4": 0.03, "H5": 0.03, "Cl6": -0.59, "Cl7": -0.59, "Cl8": -0.57}, "work_function_eV": {"the_layer_alone": 4.44, "with_it": 4.29}, "wavenumbers_cm-1": "8 15 24 31 35 37 89 92 101 139 141 159 336 417 427 494 506 536 1095 1354 1355 2920 3015 3021", "structure_Å": "Ti1 0.00 0.00 6.57; C2 -0.43 0.01 8.57; H3 0.00 -0.90 9.03; H4 -1.52 0.02 8.70; H5 0.02 0.91 9.02; Cl6 -1.00 -1.81 5.76; Cl7 -0.97 1.82 5.76; Cl8 2.21 -0.02 6.44"}, "notes": ["Ti(CH3)Cl3* is bound differently on the clean face (Ti to 4 Al and 1 Ti; C to 1 Al; Cl to 1 Al (×3)), so the two faces' values are of unlike states."], "run_times": ["a search for a fragment's layers with the learned potential PET-MAD (114 atoms): 3,559 s on 16 vCPUs (AMD EPYC).", "anneals by molecular dynamics, and relaxations with a learned potential, and not DFT (108 atoms): 106 s on one shared H100.", "relaxations with a learned potential, and not DFT, 2 runs (108 to 116 atoms): 1 to 16 s each on one shared H100.", "rev-vdW-DF2 relaxation of a slab in our DFT code, 6 runs (108 to 116 atoms): 40 to 1,578 s each on 16 vCPUs (AMD EPYC, Intel Xeon).", "rev-vdW-DF2 single point on a slab in our DFT code, with a search for lower electronic states, 4 runs (108 to 116 atoms): 25 to 715 s each on 16 vCPUs (AMD EPYC, Intel Xeon).", "a search for a fragment's poses with the learned potential PET-MAD (116 atoms): 544 s on 16 vCPUs (AMD EPYC).", "r²SCAN+rVV10 single point on a slab in our DFT code, with a search for lower electronic states, 2 runs (108 to 116 atoms): 260 to 521 s each on 16 vCPUs (Intel Xeon).", "optB88-vdW single point on a slab in our DFT code, with a search for lower electronic states, 2 runs (108 to 116 atoms): 95 to 114 s each on 16 vCPUs (Intel Xeon).", "RPBE single point on a slab in our DFT code, with a search for lower electronic states, 2 runs (108 to 116 atoms): 35 to 43 s each on 16 vCPUs (AMD EPYC).", "rev-vdW-DF2 force constants of an adsorbate by finite differences in our DFT code, 2 runs (116 atoms): 748 to 1,163 s each on 16 vCPUs (Intel Xeon)."]}